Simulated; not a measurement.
{"formula": "Zn3ScGaO6", "space_group": "R3m", "property": "orbital make-up of the electronic states", "method": {"name": "r²SCAN, with Löwdin's projections of the states", "program": "our DFT code", "known_error": "In our tests on 61 crystals, our DFT code and VASP agreed within 0.05 eV on a centre and 1 point on a share nine times in ten, but another choice of orbitals often changes a share by 10 to 60% of itself, and typically moves a centre by 0.1 eV, or by 0.3 for an early metal's d and 0.7 for a metal's p."}, "notes": ["Our DFT code projects the states on free atoms' orbitals, made orthogonal by Löwdin's method, and our own script averages over energy, so counts and shares are approximate.", "A shell's centre is the mean energy of the middle 80% of its filled states, over all its element's atoms, and its marks are the means around their 10% and 90% points. Its count includes its share of the bonds, so a formally empty shell has one too.", "What a shell has below the lowest energy that is counted, as in the 2s bands of N, O and F, is left out, so its count can be short.", "In our tests against measurement (in arXiv:1505.05245 and arXiv:2007.11150), r²SCAN put the d states of Zn and Cd 1.6 to 3.2 eV too high.", "Energies are from the valence-band top, and states are counted down to −12 eV, or −17 for Zn 3d and Ga 4s. A shell may have gaps between its marks, so its centre is a mean and needn't be a level. Weight in a distant band can pull a mark far out, and the centre too.", "The shares of the highest filled and the lowest empty state are means over any states that are degenerate with them. Those within 0.3 eV can differ, since a flatter band nearby can outweigh that state.", "The d shell of Sc is wide enough to take in part of the neighbours' states, so its weight in the filled states can be too high.", "The remaining notes are on the crystal's structure and ground state.", "The gap of an oxide of Zn, Cd, In or tetravalent Sn in r²SCAN is often half the real one."], "caution": "Some of these results are doubtful; see the notes after them.", "values": {"filled_shells": {"Zn 3d": {"electrons_per_atom": 9.9, "centre_eV": -4.38, "lower_mark_eV": -5.5, "upper_mark_eV": -2.0}, "Sc 3d": {"electrons_per_atom": 1.2, "centre_eV": -2.93, "lower_mark_eV": -4.9, "upper_mark_eV": -1.4}, "Ga 4s": {"electrons_per_atom": 0.5, "centre_eV": -6.7, "lower_mark_eV": -7.7, "upper_mark_eV": -4.2}, "Ga 4p": {"electrons_per_atom": 0.7, "centre_eV": -4.64, "lower_mark_eV": -6.6, "upper_mark_eV": -2.2}, "O 2p": {"electrons_per_atom": 5.2, "centre_eV": -2.87, "lower_mark_eV": -5.6, "upper_mark_eV": -0.8}}, "shares_within_0.3_eV_of_the_valence_band_top_percent": {"O 2p": 74, "Zn 3d": 23, "the rest": 2}, "shares_within_0.3_eV_of_the_conduction_band_bottom_percent": {"Ga 4s": 18, "O 2p": 11, "Ga 4p": 1, "Zn 3d": 1, "the rest": 69}, "shares_of_the_highest_filled_state_percent": {"O 2p": 75, "Zn 3d": 24, "the rest": 1}, "shares_of_the_lowest_empty_state_percent": {"Ga 4s": 18, "O 2p": 6, "Zn 3d": 1, "the rest": 75}}, "structure": {"cell": {"a": 3.256, "c": 41.267}, "sites": [["Zn", "3a", 0, 0, 0], ["Zn", "3a", 0, 0, 0.1263], ["Zn", "3a", 0, 0, 0.5225], ["Sc", "3a", 0, 0, 0.2613], ["Ga", "3a", 0, 0, 0.3965], ["O", "3a", 0, 0, 0.0633], ["O", "3a", 0, 0, 0.174], ["O", "3a", 0, 0, 0.3487], ["O", "3a", 0, 0, 0.4445], ["O", "3a", 0, 0, 0.57], ["O", "3a", 0, 0, 0.9527]], "relaxed_in": "r²SCAN", "starting_structure": "a calculated one, made by putting other elements into a structure from the Materials Project or the Crystallography Open Database and relaxing it with the learned potential PET-OMat"}, "ground_state": {"method": "r²SCAN", "program": "our DFT code", "energy_above_hull_meV_per_atom": 24, "magnetic_order": "none"}, "notes_on_the_results": {"notes": ["The rest of the states lies in shells that aren't named, such as most elements' outer s, or in no orbital, as between the atoms. At the conduction-band bottom it is so large that the named shells are a poor description. Most metals' empty p shells aren't projected on, so their neighbours' counts and shares take in part of that weight."]}, "run_times": {"this_property": ["Our DFT code, r²SCAN single point with density of states (11 atoms, 9×9×9 k-mesh, 20×20×20 k-mesh for the density of states): 52 s on 16 vCPUs (AMD EPYC)."]}}